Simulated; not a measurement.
{"formula": "TaW7", "space_group": "R-3m", "property": "orbital make-up of the electronic states", "method": {"name": "r²SCAN, with Löwdin's projections of the states", "program": "our DFT code", "known_error": "In our tests on 61 crystals, our DFT code and VASP agreed within 0.05 eV on a centre and 1 point on a share nine times in ten, but another choice of orbitals often changes a share by 10 to 60% of itself, and typically moves a centre by 0.1 eV, or by 0.3 for an early metal's d and 0.7 for a metal's p."}, "notes": ["Our DFT code projects the states on free atoms' orbitals, made orthogonal by Löwdin's method, and our own script averages over energy, so counts and shares are approximate.", "A shell's centre is the mean energy of the middle 80% of its filled states, over all its element's atoms, and its marks are the means around their 10% and 90% points. Its count includes its share of the bonds, so a formally empty shell has one too.", "Energies are from the Fermi level, and states are counted down to −17 eV. A shell may have gaps between its marks, so its centre is a mean and needn't be a level. Weight in a distant band can pull a mark far out, and the centre too.", "Densities of states are of both spins, and are converged to about 5%, except beside narrow peaks and in dips. Those at the Fermi level are averaged over about 0.1 eV, so beside a steep edge they take in its tail.", "The rest of the states lies in shells that aren't named, such as most elements' outer s, or in no orbital, as between the atoms. Most metals' empty p shells aren't projected on, so their neighbours' counts and shares take in part of that weight.", "These states are calculated without spin–orbit coupling, which would split Ta 5d and W 5d."], "structure": {"cell": {"a": 8.995, "c": 11.027}, "sites": [["Ta", "6c", 0, 0, 0.1264], ["W", "6c", 0, 0, 0.3764], ["W", "18h", 0.1659, 0.8341, 0.4579], ["W", "18h", 0.166, 0.834, 0.708]], "relaxed_in": "r²SCAN", "starting_structure": "a calculated one from the Alexandria database"}, "values": {"filled_shells": {"Ta 5d": {"electrons_per_atom": 4.0, "centre_eV": -2.72, "lower_mark_eV": -5.2, "upper_mark_eV": -1.0}, "W 5d": {"electrons_per_atom": 4.9, "centre_eV": -3.0, "lower_mark_eV": -5.2, "upper_mark_eV": -1.2}}, "states_at_the_fermi_level_per_eV_per_atom": 0.35, "mean_states_per_eV_per_atom_in_ranges_from_the_fermi_level": {"−1.5 to 0 eV": 0.61, "−0.3 to 0 eV": 0.32, "0 to 0.3 eV": 0.34, "0 to 1.5 eV": 0.55}, "shares_at_the_fermi_level_percent": {"W 5d": 69, "Ta 5d": 11, "the rest": 20}, "states_at_the_fermi_level_per_eV_per_atom_of_its_element": {"Ta 5d": 0.3, "W 5d": 0.27}}, "ground_state": {"method": "r²SCAN", "program": "our DFT code", "energy_above_hull_meV_per_atom": 5, "magnetic_order": "none"}, "notes_on_the_results": {"notes": ["Within 1.5 eV of the Fermi level the density of states, per eV and atom and averaged over about 0.1 eV, is highest (1.28) at the lower end of that range. Within 1.5 eV of the Fermi level it is lowest (0.30) at −0.25 eV."]}, "run_times": {"this_property": ["Our DFT code, r²SCAN single point with density of states (16 atoms, 6×6×6 k-mesh, 11×11×11 k-mesh for the density of states): 26 s on 16 vCPUs (AMD EPYC)."]}}